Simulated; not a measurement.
{"formula": "TaFe4Ni15", "space_group": "P4/mmm", "property": "orbital make-up of the electronic states", "method": {"name": "r²SCAN, with Löwdin's projections of the states", "program": "our DFT code", "known_error": "In our tests on 61 crystals, our DFT code and VASP agreed within 0.05 eV on a centre and 1 point on a share nine times in ten, but another choice of orbitals often changes a share by 10 to 60% of itself, and typically moves a centre by 0.1 eV, or by 0.3 for an early metal's d and 0.7 for a metal's p."}, "notes": ["Our DFT code projects the states on free atoms' orbitals, made orthogonal by Löwdin's method, and our own script averages over energy, so counts and shares are approximate.", "A shell's centre is the mean energy of the middle 80% of its filled states, over all its element's atoms, and its marks are the means around their 10% and 90% points. Its count includes its share of the bonds, so a formally empty shell has one too.", "Energies are from the Fermi level, and states are counted down to −12 eV, or −17 for Ta 5d. A shell may have gaps between its marks, so its centre is a mean and needn't be a level. Weight in a distant band can pull a mark far out, and the centre too.", "Densities of states are of both spins, and are converged to about 5%, except beside narrow peaks and in dips. Those at the Fermi level are averaged over about 0.1 eV, so beside a steep edge they take in its tail.", "The rest of the states lies in shells that aren't named, such as most elements' outer s, or in no orbital, as between the atoms. Most metals' empty p shells aren't projected on, so their neighbours' counts and shares take in part of that weight.", "These states are calculated without spin–orbit coupling, which would split Ta 5d.", "The remaining notes are on the crystal's structure and ground state.", "r²SCAN puts the magnetic metals Cr, Fe and Co too low in energy beside many of their compounds, so one that has been made can seem unstable, most of all where that element is among its competing phases.", "r²SCAN can give a metal moments that are too large, or that the real one lacks, and can choose the wrong order."], "caution": "The crystal's structure or ground state is in some doubt; see the notes after the results.", "structure": {"cell": {"a": 3.546, "c": 17.653}, "sites": [["Ta", "1a", 0, 0, 0], ["Fe", "2g", 0, 0, 0.2059], ["Fe", "2g", 0, 0, 0.4016], ["Ni", "1c", 0.5, 0.5, 0], ["Ni", "2e", 0, 0.5, 0.5], ["Ni", "2h", 0.5, 0.5, 0.2034], ["Ni", "2h", 0.5, 0.5, 0.4013], ["Ni", "4i", 0, 0.5, 0.1047], ["Ni", "4i", 0, 0.5, 0.3028]], "relaxed_in": "r²SCAN", "starting_structure": "a calculated one from the Alexandria database"}, "values": {"filled_shells": {"Ta 5d": {"electrons_per_atom": 4.2, "centre_eV": -3.8, "lower_mark_eV": -5.7, "upper_mark_eV": -1.3}, "Fe 3d": {"electrons_per_atom": 6.5, "centre_eV": -3.88, "lower_mark_eV": -5.6, "upper_mark_eV": -1.5}, "Ni 3d": {"electrons_per_atom": 8.8, "centre_eV": -2.46, "lower_mark_eV": -4.4, "upper_mark_eV": -1.0}}, "states_at_the_fermi_level_per_eV_per_atom": 0.56, "mean_states_per_eV_per_atom_in_ranges_from_the_fermi_level": {"−1.5 to 0 eV": 1.16, "−0.3 to 0 eV": 0.51, "0 to 0.3 eV": 0.5, "0 to 1.5 eV": 0.95}, "shares_at_the_fermi_level_percent": {"Ni 3d": 77, "Fe 3d": 10, "Ta 5d": 2, "the rest": 11}, "states_at_the_fermi_level_per_eV_per_atom_of_its_element": {"Ta 5d": 0.24, "Fe 3d": 0.28, "Ni 3d": 0.58}}, "ground_state": {"method": "r²SCAN", "program": "our DFT code", "energy_above_hull_meV_per_atom": 16, "magnetic_order": "antiferromagnetic", "kind_of_order_is_decided_in_this_method": false}, "notes_on_the_results": {"notes": ["Within 1.5 eV of the Fermi level the density of states, per eV and atom and averaged over about 0.1 eV, is highest (3.02) at the lower end of that range. Within 1.5 eV of the Fermi level it is lowest (0.41) at −0.45 eV.", "The remaining notes are on the crystal's structure and ground state.", "The magnetic order is undecided, since the lowest states are too close to rank with confidence."]}, "run_times": {"this_property": ["Our DFT code, r²SCAN single point with density of states (40 atoms, 300 k-points, 1,083-point k-mesh for the density of states, spin-polarised): 13 min on 16 vCPUs (AMD EPYC)."]}}